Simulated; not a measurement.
{"formula": "La2ScGaO6", "space_group": "P2_1/c", "property": "lattice thermal conductivity", "of": {"temperature_K": 600}, "method": {"name": "the phonons' Boltzmann equation with three-phonon, four-phonon and isotope scattering, and wave-like tunnelling between branches, on forces from r²SCAN", "program": "The DFT code, phono3py 4.13 and FourPhonon 1.3, with our own scripts for the force constants", "known_error": "In our test of r²SCAN near 300 K on 7 crystals with such strongly damped phonons, it was typically a factor of 1.4 from the measured value, and mostly too low."}, "notes": ["The crystal is taken as perfectly ordered, and any mixing of its elements on one kind of site, as in a solid solution, would usually lower the conductivity, and greatly if their masses differ widely.", "The conductivity is a mean over directions, for the perfect lattice as it is at 0 K, whether or not that survives to this temperature.", "The force constants were fitted to the forces in 70 randomly displaced supercells, with Born charges found by perturbation theory with r²SCAN.", "The strongest bonds set the cubic forces' share, which says little of a loosely held atom.", "The carriers' medians are weighted by the heat that each mode carries, and that of the free path needn't be the product of the other two. These medians follow whichever modes still carry the heat, so more scattering can raise them.", "Branches are counted from the lowest at each wavevector.", "The phonons' mesh has 315 wavevectors, and a listed mode's share of the heat is that of all its equivalent wavevectors together. The modes nearest Γ also stand for the longer waves that the mesh misses, so their shares, and those of the lowest frequencies, depend on the mesh.", "Tunnelling between branches is in the conductivity, and is left out of the shares of the heat and of the medians.", "Wavevectors q are in the reciprocal axes of the conventional cell.", "The remaining notes are on the crystal's structure and ground state.", "The gap in r²SCAN is typically 20 to 30% too narrow, by our tests."], "caution": "Some of these results are doubtful; see the notes after them.", "structure": {"cell": {"a": 5.601, "b": 5.644, "c": 9.705, "beta": 125.02}, "sites": [["La", "4e", 0.2592, 0.0345, 0.7507], ["Sc", "2a", 0, 0, 0], ["Ga", "2d", 0.5, 0, 0.5], ["O", "4e", 0.1731, 0.0193, 0.2559], ["O", "4e", 0.2643, 0.7078, 0.0441], ["O", "4e", 0.3374, 0.2181, 0.0444]], "relaxed_in": "r²SCAN", "starting_structure": "a calculated one from the Alexandria database"}, "values": {"conductivity_W_per_m_K": 2.6, "conductivity_by_axis_W_per_m_K": {"a": 2.8, "b": 2.3, "c": 2.7}, "principal_conductivities_W_per_m_K": [2.3, 2.6, 2.8], "isotopically_pure_conductivity_W_per_m_K": 2.6, "conductivity_in_100_nm_grains_W_per_m_K": 2.1, "conductivity_by_axis_within_one_100_nm_grain_W_per_m_K": {"a": 2.2, "b": 1.9, "c": 2.1}, "frequency_below_which_heat_is_carried_in_100_nm_grains_cm-1": {"50%": 60, "90%": 272}, "percent_of_heat_by_the_lowest_three_branches_in_100_nm_grains": 68, "lattice_thermal_diffusivity_mm2_per_s": 0.83, "isochoric_heat_capacity_MJ_per_m3_K": 3.11, "heat_carriers": {"median_free_path_nm": 24, "median_speed_km_per_s": 3.2, "median_lifetime_ps": 7.9, "percent_of_heat_capacity_that_carries_half_the_heat": 0.3}, "frequency_below_which_heat_is_carried_cm-1": {"50%": 54, "90%": 213}, "percent_of_heat_by_frequency_cm-1": {"0 to 50": 38, "50 to 100": 43, "100 to 150": 6, "150 to 200": 3, "200 to 250": 2, "250 to 300": 2, "300 to 350": 2, "over 350": 5}, "percent_of_heat_by_branch": {"1": 23, "2": 31, "3": 23, "4": 1, "5": 3, "6": 1, "7 to 60": 18}, "modes_that_carry_the_most_heat": [{"branch": 3, "at": "q = (1/9, 0, −1/5)", "equivalent_wavevectors": 2, "frequency_cm-1": 52, "speed_km_per_s": 6.5, "lifetime_ps": 15, "percent_of_heat": 5.9}, {"branch": 3, "at": "q = (1/9, 0, 0)", "equivalent_wavevectors": 2, "frequency_cm-1": 54, "speed_km_per_s": 6.3, "lifetime_ps": 14, "percent_of_heat": 5.2}, {"branch": 2, "at": "q = (0, 1/7, 0)", "equivalent_wavevectors": 2, "frequency_cm-1": 33, "speed_km_per_s": 3.8, "lifetime_ps": 24, "percent_of_heat": 3.8}, {"branch": 2, "at": "q = (1/9, 0, −1/5)", "equivalent_wavevectors": 2, "frequency_cm-1": 28, "speed_km_per_s": 3.6, "lifetime_ps": 30, "percent_of_heat": 3.5}, {"branch": 3, "at": "q = (0, 0, 1/5)", "equivalent_wavevectors": 2, "frequency_cm-1": 54, "speed_km_per_s": 6.2, "lifetime_ps": 9.0, "percent_of_heat": 3.4}, {"branch": 2, "at": "q = (1/9, 1/7, −1/5)", "equivalent_wavevectors": 4, "frequency_cm-1": 42, "speed_km_per_s": 3.4, "lifetime_ps": 14, "percent_of_heat": 2.9}, {"branch": 1, "at": "q = (0, 0, 1/5)", "equivalent_wavevectors": 2, "frequency_cm-1": 31, "speed_km_per_s": 3.6, "lifetime_ps": 22, "percent_of_heat": 2.8}, {"branch": 2, "at": "q = (0, 0, 1/5)", "equivalent_wavevectors": 2, "frequency_cm-1": 32, "speed_km_per_s": 3.6, "lifetime_ps": 19, "percent_of_heat": 2.5}], "heat_capacity_weighted_anharmonic_linewidth_percent_of_frequency": 6.2, "cubic_forces_at_classical_thermal_displacements_percent_of_harmonic": 20, "four_phonon_percent_of_heat_carrying_phonons_scattering": 10, "tunnelling_percent_of_conductivity": 27}, "ground_state": {"method": "r²SCAN", "program": "dft", "energy_above_hull_meV_per_atom": 9, "magnetic_order": "none"}, "notes_on_the_results": {"notes": ["The direction of the lowest principal value lies along b.", "The conductivity would be 8% higher without four-phonon scattering, and unchanged in the relaxation-time approximation.", "Our own correction for the longest sound waves, which phono3py's mesh samples poorly, gives 16% of the conductivity.", "The grains' walls are taken to scatter every phonon. The conductivity in grains includes 0.69 W/(m K) of tunnelling, which was calculated again with the walls' scattering added to the modes' widths. The values by axis within one grain include tunnelling.", "Tunnelling isn't calculated again for the mean values without four-phonon scattering and with one isotope of each element, but is held at 0.69 W/(m K).", "By the fitted force constants, the lowest optical mode at Γ is 88 cm⁻¹, with 92% of its kinetic energy on La; and the lowest mode of the waves that double the cell, at q = (0, 0, 1/2), is 68 cm⁻¹, moving the atoms mostly along b, with 76% of its kinetic energy on La and 11% on O. A mode can be low because its atoms are heavy, so these shares needn't show which atom is held most loosely.", "At 600 K its phonons are strongly damped. Heat then also shifts their frequencies, which is left out, and can change the value by a third or more.", "A separate calculation of its harmonic spectrum, by frozen waves, found no imaginary mode at its own wavevectors."]}, "run_times": {"this_property": ["Drawing of randomly displaced supercells: 2 s on 4 vCPUs (AMD EPYC).", "r²SCAN single point, 74 runs: from 7 s (80 atoms, 4 k-points) to 35 s (100 atoms, 2×2×2 k-mesh) on 16 vCPUs, summing to 20 min.", "r²SCAN DFPT permittivity and Born charges with their ground state (20 atoms, 36 k-points, further k-points of its own for the field's response): 19 s on 16 vCPUs (AMD EPYC).", "phono3py and FourPhonon, phonon Boltzmann transport with three-phonon scattering and randomly sampled four-phonon processes, after a fit of force constants to given forces (20 atoms, 315 three-phonon q-points): 6.0 min on 16 vCPUs (AMD EPYC).", "Together these used 7.0 vCPU-hours."]}}